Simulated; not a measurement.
{"formula": "C5H8O3S2", "space_group": "P2_1/c", "property": "band gap", "method": {"name": "HSE06, without phonons or spin–orbit coupling, but for the values that name the coupling", "program": "dft", "known_error": "In our tests on crystals of molecules or rare-gas atoms, HSE06's gap was 2 to 4.6 eV narrower than our G₀W₀'s and 3.8 narrower than one measured band gap, though 0.3 above one edge of absorption."}, "notes": ["Coordinates of k are in the reciprocal axes of the conventional cell."], "values": {"band_gap_eV": 4.07, "gap_type": "indirect", "valence_top_at": "Γ", "conduction_bottom_at": "zone-boundary point k = (0.5, 0, 0)", "least_direct_gap_eV": 4.12, "least_direct_gap_at": "zone-boundary point k = (0.5, 0, 0)", "band_gap_with_spin_orbit_eV": 4.07}, "structure": {"cell": {"a": 4.641, "b": 14.476, "c": 11.655, "beta": 100.96}, "sites": [["C", "4e", 0.0268, 0.0822, 0.2105], ["C", "4e", 0.1746, 0.5046, 0.6808], ["C", "4e", 0.1918, 0.2116, 0.5007], ["C", "4e", 0.347, 0.1202, 0.5033], ["C", "4e", 0.3523, 0.6819, 0.3887], ["H", "4e", 0.0198, 0.562, 0.666], ["H", "4e", 0.0067, 0.2105, 0.4263], ["H", "4e", 0.0836, 0.5734, 0.2153], ["H", "4e", 0.1028, 0.2193, 0.5802], ["H", "4e", 0.1771, 0.1408, 0.2282], ["H", "4e", 0.2689, 0.005, 0.1028], ["H", "4e", 0.3505, 0.523, 0.7535], ["H", "4e", 0.3192, -0.0051, 0.5531], ["O", "4e", 0.1978, 0.6052, 0.3909], ["O", "4e", 0.2295, 0.0579, 0.5617], ["O", "4e", 0.4528, 0.6047, 0.0494], ["S", "4e", 0.3207, 0.7422, 0.7822], ["S", "4e", 0.4025, 0.1891, 0.9773]], "relaxed_in": "r²SCAN+rVV10", "starting_structure": "a measured one from the Crystallography Open Database"}, "ground_state": {"method": "r²SCAN+rVV10", "program": "dft", "energy_above_hull_meV_per_atom": 175, "band_gap_eV": 3.18, "magnetic_order": "none"}, "notes_on_the_results": {"notes": ["Spin–orbit coupling doesn't change the gap in r²SCAN on this structure, and so is taken not to change HSE06's.", "The remaining notes are on the crystal's structure and ground state.", "Its volume ends 6% smaller than in the measured structure from which it began. The calculation leaves out thermal and zero-point expansion."]}, "run_times": {"this_property": ["HSE06 single point with band energies (72 atoms, 8 k-points, bands at 4 k-points): 37 s on 32 vCPUs (Intel Xeon).", "r²SCAN single point, 2 runs (72 atoms): 11 s (20 k-points) and 25 s (56 k-points) on 16 vCPUs (Intel Xeon).", "r²SCAN single point with band energies, 3 runs (72 atoms, 20 k-points): from 21 s (bands at 28 k-points) to 52 s (bands at 85 k-points) on 16 vCPUs (Intel Xeon), summing to 1.7 min.", "r²SCAN+SOC single point with band energies (72 atoms, 20 k-points, with a search for the band edges over many further k-points): 91 s on 16 vCPUs (Intel Xeon).", "Together these used 81 vCPU-minutes.", "Of these, the runs added for a study of the band edges with spin–orbit coupling (methods run: r²SCAN, r²SCAN+SOC) used 61 vCPU-minutes.", "A calculation may also rest on runs that weren't added for it."]}}